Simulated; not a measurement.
{"formula": "SrAlO(BO3)", "space_group": "Pccn", "property": "phonon spectrum", "method": {"name": "harmonic phonons by finite displacements in r²SCAN", "program": "The DFT code for the forces and phonopy 4.13 for the interpolation, with our own scripts for the force constants and sums", "known_error": "In our tests of r²SCAN on insulators without moments, the highest optical frequency at Γ, without any longitudinal shift, was typically 1.3% from the measured one (91 crystals) and the entropy at 298 K 1.2% (62), with nine in ten within about 6 and 4%, but one soft polar mode was 30% too low."}, "notes": ["The force constants are from frozen waves at 8 distinct wavevectors, on a superlattice that is at least 11 Å across.", "The LO–TO splitting is from Born charges and ε∞ found by perturbation theory with r²SCAN.", "The optical frequencies at Γ are without the shift of the longitudinal modes.", "The sums over the modes are given whether or not the crystal survives to each temperature, and leave out anharmonicity and thermal expansion.", "An instability between the calculated wavevectors could be missed, as could a weak one to a uniform strain.", "The Debye temperature is that of a Debye spectrum with the same mean frequency, and can lie far from the usual one, which rests on the sound waves.", "The dispersion's lines are in the reciprocal axes of the conventional cell, and run from Γ up to the wave that doubles the primitive cell. A point with * is interpolated, which is least sure for the lowest branches, and can make a real mode imaginary. At ζ = 0 the longitudinal modes have their shift for that direction. Only the lowest and the highest modes are listed, and … stands for the rest.", "Wavevectors q are in the reciprocal axes of the conventional cell.", "The remaining notes are on the crystal's structure and ground state.", "The gap in r²SCAN is typically 20 to 30% too narrow, by our tests."], "caution": "The crystal's structure or ground state is in some doubt; see the notes after the results.", "values": {"has_imaginary_modes": false, "highest_frequency_cm-1": 1411, "optical_frequencies_at_gamma_cm-1": [38, 47, 52, 76, 81, 86, 89, 90, 94, 95, 99, 101, 102, 104, 109, 110, 112, 118, 122, 122, 124, 128, 129, 132, 140, 141, 146, 160, 160, 161, 163, 165, 166, 167, 171, 172, 172, 175, 179, 180, 181, 187, 194, 194, 197, 203, 207, 208, 208, 208, 210, 213, 227, 242, 242, 243, 246, 249, 251, 262, 263, 264, 266, 274, 279, 281, 285, 288, 297, 309, 313, 324, 332, 335, 336, 360, 361, 362, 368, 373, 375, 412, 413, 414, 420, 429, 431, 433, 435, 440, 443, 476, 476, 497, 503, 505, 507, 507, 507, 523, 526, 592, 593, 599, 628, 631, 636, 637, 638, 639, 640, 673, 695, 706, 707, 709, 712, 717, 718, 719, 723, 724, 727, 730, 732, 759, 759, 762, 763, 765, 765, 775, 794, 797, 797, 797, 797, 824, 824, 824, 824, 997, 998, 1005, 1005, 1006, 1007, 1007, 1007, 1245, 1248, 1257, 1257, 1259, 1270, 1271, 1323, 1324, 1336, 1355, 1362, 1366, 1381, 1382, 1408], "highest_longitudinal_frequency_at_gamma_cm-1": 1411, "frequencies_at_zone_boundary_cm-1": {"q = (0, 1/2, 0)": [25, 25, 27, 27, 59, 59, 74, 74, 84, 84, 91, 91, 95, 95, 102, 102, 105, 105, 110, 110, 119, 119, 125, 125, 127, 127, 140, 140, 149, 149, 149, 149, 165, 165, 166, 166, 174, 174, 174, 174, 177, 177, 186, 186, 191, 191, 195, 195, 208, 208, 210, 210, 211, 211, 218, 218, 243, 243, 246, 246, 249, 249, 264, 264, 265, 265, 280, 280, 283, 283, 298, 298, 311, 311, 330, 330, 334, 334, 361, 361, 366, 366, 374, 374, 413, 413, 416, 416, 431, 431, 435, 435, 442, 442, 476, 476, 503, 503, 507, 507, 507, 507, 525, 525, 593, 593, 625, 625, 634, 634, 639, 639, 641, 641, 685, 685, 706, 706, 710, 710, 718, 718, 721, 721, 727, 727, 732, 732, 759, 759, 762, 762, 765, 765, 792, 792, 797, 797, 797, 797, 824, 824, 824, 824, 998, 998, 1005, 1005, 1006, 1006, 1007, 1007, 1246, 1246, 1258, 1258, 1264, 1264, 1327, 1327, 1330, 1330, 1359, 1359, 1382, 1382, 1403, 1403], "q = (1/2, 1/2, 0)": [39, 39, 47, 47, 67, 67, 82, 82, 90, 90, 95, 95, 98, 98, 102, 102, 112, 112, 112, 112, 121, 121, 123, 123, 137, 137, 141, 141, 148, 148, 151, 151, 157, 157, 161, 161, 162, 162, 173, 173, 174, 174, 189, 189, 191, 191, 200, 200, 201, 201, 205, 205, 214, 214, 222, 222, 245, 245, 247, 247, 256, 256, 261, 261, 276, 276, 277, 277, 283, 283, 285, 285, 301, 301, 306, 306, 350, 350, 354, 354, 361, 361, 365, 365, 413, 413, 415, 415, 442, 442, 445, 445, 463, 463, 467, 467, 495, 495, 496, 496, 530, 530, 534, 534, 592, 592, 600, 600, 635, 635, 639, 639, 673, 673, 675, 675, 710, 710, 714, 714, 720, 720, 723, 723, 728, 728, 729, 729, 758, 758, 758, 758, 772, 772, 780, 780, 799, 799, 803, 803, 824, 824, 824, 824, 1000, 1000, 1001, 1001, 1007, 1007, 1008, 1008, 1253, 1253, 1254, 1254, 1278, 1278, 1288, 1288, 1340, 1340, 1377, 1377, 1382, 1382, 1396, 1396], "q = (1/2, 0, 0)": [41, 41, 52, 52, 68, 68, 74, 74, 84, 84, 94, 94, 102, 102, 103, 103, 115, 115, 115, 115, 123, 123, 123, 123, 135, 135, 140, 140, 146, 146, 150, 150, 152, 152, 163, 163, 166, 166, 171, 171, 176, 176, 188, 188, 190, 190, 200, 200, 208, 208, 209, 209, 213, 213, 215, 215, 245, 245, 248, 248, 255, 255, 261, 261, 276, 276, 276, 276, 283, 283, 285, 285, 300, 300, 306, 306, 350, 350, 355, 355, 362, 362, 365, 365, 413, 413, 415, 415, 443, 443, 444, 444, 465, 465, 466, 466, 495, 495, 496, 496, 526, 526, 542, 542, 591, 591, 601, 601, 637, 637, 638, 638, 664, 664, 681, 681, 711, 711, 713, 713, 719, 719, 725, 725, 727, 727, 730, 730, 757, 757, 758, 758, 772, 772, 780, 780, 799, 799, 804, 804, 824, 824, 824, 824, 1000, 1000, 1001, 1001, 1007, 1007, 1008, 1008, 1248, 1248, 1269, 1269, 1270, 1270, 1287, 1287, 1339, 1339, 1376, 1376, 1382, 1382, 1398, 1398], "q = (0, 0, 1/2)": [52, 52, 70, 70, 72, 72, 78, 78, 84, 84, 90, 90, 97, 97, 110, 110, 115, 115, 121, 121, 129, 129, 134, 134, 139, 139, 144, 144, 149, 149, 159, 159, 163, 163, 166, 166, 175, 175, 192, 192, 192, 192, 204, 204, 208, 208, 214, 214, 218, 218, 221, 221, 222, 222, 236, 236, 238, 238, 247, 247, 258, 258, 264, 264, 270, 270, 271, 271, 291, 291, 297, 297, 338, 338, 345, 345, 346, 346, 352, 352, 362, 362, 366, 366, 396, 396, 397, 397, 436, 436, 437, 437, 456, 456, 457, 457, 490, 490, 491, 491, 523, 523, 526, 526, 608, 608, 613, 613, 623, 623, 630, 630, 638, 638, 640, 640, 660, 660, 670, 670, 712, 712, 714, 714, 729, 729, 729, 729, 763, 763, 764, 764, 768, 768, 770, 770, 839, 839, 849, 849, 852, 852, 872, 872, 999, 999, 1000, 1000, 1006, 1006, 1007, 1007, 1248, 1248, 1249, 1249, 1273, 1273, 1290, 1290, 1338, 1338, 1347, 1347, 1365, 1365, 1375, 1375], "q = (0, 1/2, 1/2)": [67, 67, 67, 67, 73, 73, 73, 73, 87, 87, 87, 87, 104, 104, 104, 104, 112, 112, 112, 112, 132, 132, 132, 132, 145, 145, 145, 145, 151, 151, 151, 151, 168, 168, 168, 168, 179, 179, 179, 179, 200, 200, 200, 200, 210, 210, 210, 210, 220, 220, 220, 220, 229, 229, 229, 229, 244, 244, 244, 244, 260, 260, 260, 260, 271, 271, 271, 271, 294, 294, 294, 294, 341, 341, 341, 341, 350, 350, 350, 350, 364, 364, 364, 364, 397, 397, 397, 397, 437, 437, 437, 437, 456, 456, 456, 456, 490, 490, 490, 490, 524, 524, 524, 524, 610, 610, 610, 610, 626, 626, 626, 626, 639, 639, 639, 639, 665, 665, 665, 665, 713, 713, 713, 713, 729, 729, 729, 729, 764, 764, 764, 764, 769, 769, 769, 769, 842, 842, 842, 842, 864, 864, 864, 864, 999, 999, 999, 999, 1007, 1007, 1007, 1007, 1248, 1248, 1248, 1248, 1282, 1282, 1282, 1282, 1342, 1342, 1342, 1342, 1370, 1370, 1370, 1370], "q = (1/2, 1/2, 1/2)": [76, 76, 79, 79, 81, 81, 83, 83, 88, 88, 90, 90, 96, 96, 107, 107, 113, 113, 114, 114, 135, 135, 135, 135, 139, 139, 152, 152, 158, 158, 159, 159, 165, 165, 166, 166, 180, 180, 187, 187, 190, 190, 203, 203, 203, 203, 208, 208, 219, 219, 219, 219, 233, 233, 236, 236, 241, 241, 241, 241, 242, 242, 243, 243, 278, 278, 279, 279, 281, 281, 282, 282, 338, 338, 340, 340, 364, 364, 368, 368, 373, 373, 374, 374, 379, 379, 381, 381, 448, 448, 450, 450, 462, 462, 466, 466, 488, 488, 492, 492, 506, 506, 506, 506, 615, 615, 617, 617, 618, 618, 619, 619, 652, 652, 656, 656, 662, 662, 666, 666, 714, 714, 715, 715, 726, 726, 728, 728, 765, 765, 766, 766, 766, 766, 768, 768, 845, 845, 845, 845, 854, 854, 857, 857, 1001, 1001, 1001, 1001, 1004, 1004, 1004, 1004, 1257, 1257, 1257, 1257, 1271, 1271, 1280, 1280, 1338, 1338, 1356, 1356, 1364, 1364, 1373, 1373], "q = (1/2, 0, 1/2)": [79, 79, 79, 79, 83, 83, 83, 83, 91, 91, 91, 91, 101, 101, 101, 101, 110, 110, 110, 110, 133, 133, 133, 133, 145, 145, 145, 145, 160, 160, 160, 160, 169, 169, 169, 169, 182, 182, 182, 182, 197, 197, 197, 197, 206, 206, 206, 206, 217, 217, 217, 217, 235, 235, 235, 235, 240, 240, 240, 240, 243, 243, 243, 243, 278, 278, 278, 278, 282, 282, 282, 282, 339, 339, 339, 339, 366, 366, 366, 366, 373, 373, 373, 373, 381, 381, 381, 381, 448, 448, 448, 448, 464, 464, 464, 464, 490, 490, 490, 490, 506, 506, 506, 506, 616, 616, 616, 616, 619, 619, 619, 619, 652, 652, 652, 652, 665, 665, 665, 665, 715, 715, 715, 715, 727, 727, 727, 727, 765, 765, 765, 765, 768, 768, 768, 768, 844, 844, 844, 844, 856, 856, 856, 856, 1001, 1001, 1001, 1001, 1004, 1004, 1004, 1004, 1257, 1257, 1257, 1257, 1276, 1276, 1276, 1276, 1344, 1344, 1344, 1344, 1371, 1371, 1371, 1371]}, "dispersion_cm-1": {"(ζ, 0, 0)": {"ζ = 0": [0, 0, 0, 38, 47, 53, 76, 81, 86, 89, 90, 94, 95, 99, 101, 101, 105, "…", 1366, 1381, 1382, 1391, 1408], "ζ = 1/4*": [20, 24, 49, 53, 63, 63, 74, 79, 82, 86, 91, 95, 96, 99, 100, "…", 1376, 1380, 1382, 1393, 1404], "ζ = 1/2": [41, 41, 52, 52, 68, 68, 74, 74, 84, 84, 95, 95, 102, 102, 103, 103, 115, 115, 115, 115, 123, 123, 123, 123, 135, 135, 140, 140, 146, 146, "…", 1287, 1287, 1339, 1339, 1376, 1376, 1382, 1382, 1398, 1398]}, "(0, ζ, 0)": {"ζ = 0": [0, 0, 0, 38, 47, 53, 76, 81, 86, 89, 90, 94, 95, 99, 101, 101, 105, "…", 1362, 1381, 1382, 1398, 1408], "ζ = 1/4*": [12, 15, 30, 35, 38, 62, 77, 79, 82, 86, 90, 95, 95, 98, 98, "…", 1361, 1381, 1382, 1400, 1406], "ζ = 1/2": [25, 25, 27, 27, 59, 59, 74, 74, 84, 84, 91, 91, 95, 95, 102, 102, 105, 105, 110, 110, 119, 119, 125, 125, 127, 127, 140, 140, 149, 149, "…", 1327, 1327, 1330, 1330, 1359, 1359, 1382, 1382, 1403, 1403]}, "(0, 0, ζ)": {"ζ = 0": [0, 0, 0, 38, 47, 53, 76, 81, 86, 90, 94, 95, 95, 99, 101, 101, 105, "…", 1362, 1366, 1381, 1382, 1411], "ζ = 1/4*": [30, 33, 54, 59, 67, 68, 75, 86, 89, 90, 91, 92, 93, 101, 104, "…", 1357, 1365, 1370, 1378, 1395], "ζ = 1/2": [52, 52, 70, 70, 72, 72, 78, 78, 84, 84, 90, 90, 97, 97, 110, 110, 115, 115, 121, 121, 129, 129, 134, 134, 139, 139, 144, 144, 149, 149, "…", 1290, 1290, 1338, 1338, 1347, 1347, 1365, 1365, 1375, 1375]}}, "density_of_states": {"bin_width_cm-1": 100, "percent_of_modes": [8, 19, 15, 8, 8, 4, 8, 10, 5, 1, 4, 0, 5, 5, 0]}, "mean_frequency_cm-1": 499, "mean_frequency_by_element_cm-1": {"Sr": 129, "Al": 476, "B": 918, "O": 492}, "debye_temperature_of_the_mean_frequency_K": 957, "widest_gap_cm-1": 237, "branch_groups": [{"branches": 88, "range_cm-1": [0, 420], "kinetic_energy_percent": {"O": 57, "Sr": 27, "Al": 12}}, {"branches": 8, "range_cm-1": [429, 476], "kinetic_energy_percent": {"O": 70, "Al": 22}}, {"branches": 8, "range_cm-1": [486, 561], "kinetic_energy_percent": {"O": 57, "Al": 40}}, {"branches": 24, "range_cm-1": [591, 742], "kinetic_energy_percent": {"O": 62, "Al": 23, "B": 16}}, {"branches": 16, "range_cm-1": [757, 891], "kinetic_energy_percent": {"O": 54, "B": 27, "Al": 19}}, {"branches": 8, "range_cm-1": [997, 1008], "kinetic_energy_percent": {"O": 95}}, {"branches": 16, "range_cm-1": [1245, 1411], "kinetic_energy_percent": {"B": 71, "O": 29}}], "zero_point_energy_meV_per_atom": 92.7, "vibrational_free_energy_meV_per_atom": {"50 K": 93, "100 K": 91, "200 K": 83, "298 K": 68, "600 K": -8, "1000 K": -160}, "vibrational_entropy_J_per_K_mol_atoms": {"50 K": 1.3, "100 K": 4.7, "200 K": 11.5, "298 K": 17.3, "600 K": 30.5, "1000 K": 42.0}, "isochoric_heat_capacity_J_per_K_mol_atoms": {"50 K": 2.9, "100 K": 7.1, "200 K": 12.7, "298 K": 16.2, "600 K": 21.4, "1000 K": 23.4}, "isochoric_specific_heat_at_298_K_J_per_g_K": 0.598, "mean_on_site_force_constant_N_per_m": {"Sr": 109, "Al": 453, "B": 647, "O": 328}, "rms_displacement_along_one_axis_at_298_K_Å": {"Sr": 0.098, "Al": 0.082, "B": 0.088, "O": 0.104}, "rms_displacement_along_one_axis_at_0_K_Å": {"Sr": 0.043, "Al": 0.045, "B": 0.053, "O": 0.06}, "rms_displacement_by_axis_at_298_K_Å": {"Sr": {"a": 0.089, "b": 0.092, "c": 0.111}, "Al": {"a": 0.077, "b": 0.089, "c": 0.081}, "B": {"a": 0.082, "b": 0.09, "c": 0.09}, "O": {"a": 0.098, "b": 0.098, "c": 0.116}}}, "structure": {"cell": {"a": 8.894, "b": 14.256, "c": 5.799}, "sites": [["Sr", "8e", 0.081, 0.1508, 0.2102], ["Al", "8e", 0.2091, 0.5712, 0.6282], ["B", "8e", 0.0977, 0.0873, 0.7136], ["O", "8e", 0.0262, 0.5384, 0.7188], ["O", "8e", 0.1164, 0.1801, 0.7629], ["O", "8e", 0.1965, 0.6244, 0.3571], ["O", "8e", 0.2093, 0.0429, 0.5856]], "relaxed_in": "r²SCAN", "starting_structure": "a calculated one from the Materials Project"}, "ground_state": {"method": "r²SCAN", "program": "dft", "energy_above_hull_meV_per_atom": 70, "magnetic_order": "none"}, "notes_on_the_results": {"notes": ["The zone's boundary is listed only where a wave doubles the cell. The softest mode there has 46% of its kinetic energy on Sr, 34% on O and 15% on Al, and moves the atoms mostly along c.", "The remaining notes are on the crystal's structure and ground state.", "The crystal's relaxation moved far from the starting structure.", "Another structure of this formula, one from OQMD in space group Pccn too but with its atoms arranged differently, lies 69 meV per atom below the crystal."]}, "run_times": {"this_property": ["r²SCAN single point, 192 runs: from 35 s (56 atoms, 32 k-points) to 1.7 min (112 atoms, 16 k-points) on 16 vCPUs, summing to 3.5 h.", "r²SCAN DFPT permittivity and Born charges with their ground state (56 atoms, 12 k-points, further k-points of its own for the field's response): 55 s on 16 vCPUs (AMD EPYC).", "phonopy, phonon spectrum and thermal properties from given force constants (56 atoms): 13 s on 4 vCPUs (AMD EPYC).", "phonopy, phonon density of states from given force constants (56 atoms): 4 s on 4 vCPUs (AMD EPYC).", "phonopy, phonon dispersion from given force constants (56 atoms): 3 s on 4 vCPUs (AMD EPYC).", "Together these used 56 vCPU-hours."]}}